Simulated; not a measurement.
{"formula": "Na3Ca2EuBiSb2", "space_group": "Amm2", "property": "orbital make-up of the electronic states", "method": {"name": "r²SCAN+rVV10, with Löwdin's projections of the states", "program": "our DFT code", "known_error": "In our tests on 61 crystals, our DFT code and VASP agreed within 0.05 eV on a centre and 1 point on a share nine times in ten, but another choice of orbitals often changes a share by 10 to 60% of itself, and typically moves a centre by 0.1 eV, or by 0.3 for an early metal's d and 0.7 for a metal's p."}, "notes": ["Our DFT code projects the states on free atoms' orbitals, made orthogonal by Löwdin's method, and our own script averages over energy, so counts and shares are approximate.", "A shell's centre is the mean energy of the middle 80% of its filled states, over all its element's atoms, and its marks are the means around their 10% and 90% points. Its count includes its share of the bonds, so a formally empty shell has one too.", "Energies are from the valence-band top, and states are counted down to −12 eV, or −17 for Eu 5d, Bi 6s, Bi 6p, Sb 5s and Sb 5p. A shell may have gaps between its marks, so its centre is a mean and needn't be a level. Weight in a distant band can pull a mark far out, and the centre too.", "The shares of the highest filled and the lowest empty state are means over any states that are degenerate with them. Those within 0.3 eV can differ, since a flatter band nearby can outweigh that state.", "The rest of the states lies in shells that aren't named, such as most elements' outer s, or in no orbital, as between the atoms. Most metals' empty p shells aren't projected on, so their neighbours' counts and shares take in part of that weight.", "The empty d shell of Ca is projected on for the shares, and not for the counts.", "The d shells of Ca and Eu are wide enough to take in part of the neighbours' states, so their weight in the filled states can be too high.", "These states are calculated without spin–orbit coupling, which would split Bi 6p, Eu 4f and Sb 5p, and could mix or swap the make-up of the band edges.", "The remaining notes are on the crystal's structure and ground state.", "r²SCAN can make the volume of a compound of divalent Eu 5% too small.", "r²SCAN puts europium's filled 4f states too high, so the real gap may be much wider than r²SCAN's.", "The ground state's two gaps alone don't show whether spin–orbit coupling has inverted the bands.", "With spin–orbit coupling a gap in r²SCAN+rVV10 is usually too narrow, unless the bands are inverted, so it needn't be nearer the real one than the gap without.", "r²SCAN+rVV10 can choose the wrong magnetic order, or give one to a crystal that really has none."], "caution": "The crystal's structure or ground state is in some doubt; see the notes after the results.", "values": {"filled_shells": {"Eu 5d": {"electrons_per_atom": 1.4, "centre_eV": null, "lower_mark_eV": null, "upper_mark_eV": -1.4}, "Eu 4f": {"electrons_per_atom": 7.0, "centre_eV": -0.14, "lower_mark_eV": -0.2, "upper_mark_eV": -0.1}, "Bi 6s": {"electrons_per_atom": 1.7, "centre_eV": -10.68, "lower_mark_eV": -10.8, "upper_mark_eV": -10.1}, "Bi 6p": {"electrons_per_atom": 4.6, "centre_eV": -2.04, "lower_mark_eV": -3.2, "upper_mark_eV": -1.1}, "Sb 5s": {"electrons_per_atom": 1.7, "centre_eV": -9.06, "lower_mark_eV": -9.3, "upper_mark_eV": -8.2}, "Sb 5p": {"electrons_per_atom": 4.6, "centre_eV": -2.16, "lower_mark_eV": -3.3, "upper_mark_eV": -1.3}}, "shares_within_0.3_eV_of_the_valence_band_top_percent": {"Eu 4f": 98, "Sb 5p": 1}, "shares_within_0.3_eV_of_the_conduction_band_bottom_percent": {"Eu 5d": 41, "Ca 3d": 30, "Sb 5p": 3, "Eu 4f": 2, "Sb 5s": 1, "Bi 6p": 1, "the rest": 22}, "shares_of_the_highest_filled_state_percent": {"Eu 4f": 88, "Sb 5p": 9, "Bi 6p": 1, "Eu 5d": 1, "Ca 3d": 1}, "shares_of_the_lowest_empty_state_percent": {"Ca 3d": 34, "Eu 5d": 34, "Sb 5s": 6, "Bi 6s": 2, "Eu 4f": 1, "the rest": 24}, "other_spins_edge_below_the_valence_band_top_eV": 0.65, "other_spins_edge_above_the_conduction_band_bottom_eV": 0.25, "top_and_bottom_have_opposite_spins": false}, "structure": {"cell": {"a": 4.738, "b": 14.01, "c": 7.99}, "sites": [["Na", "2a", 0, 0, 0], ["Na", "4d", 0, 0.1226, 0.3678], ["Ca", "4e", 0.5, 0.21, 0.0371], ["Eu", "2b", 0.5, 0, 0.6695], ["Bi", "2b", 0.5, 0, 0.2424], ["Sb", "4d", 0, 0.1689, 0.7472]], "relaxed_in": "r²SCAN+rVV10", "starting_structure": "a calculated one from the Open Quantum Materials Database"}, "ground_state": {"method": "r²SCAN+rVV10", "program": "our DFT code", "energy_above_hull_meV_per_atom": 4, "magnetic_order": "ferromagnetic", "kind_of_order_is_decided_in_this_method": false}, "notes_on_the_results": {"notes": ["Part of Eu 5d lies far down, among the s bands, which pull its lower mark down to −9.2 eV, and can pull its centre too, which comes out at −2.95 eV, so neither is given as a value.", "The remaining notes are on the crystal's structure and ground state.", "The magnetic order is undecided, since the lowest states are too close to rank with confidence.", "The gap depends on the order: in r²SCAN+rVV10 and on the same k-points, another state, with opposed spins and no net moment, has a gap that is 0.11 eV wider."]}, "run_times": {"this_property": ["Our DFT code, r²SCAN+rVV10 single point with density of states, 2 runs (9 atoms, 150 k-points, 768-point k-mesh for the density of states, spin-polarised): 1.9 min each on 16 vCPUs (Intel Xeon).", "Of these, the runs added for the analysis of the shells (methods run: r²SCAN+rVV10) used 30 vCPU-minutes.", "Of these, the runs added for the analysis of the band edges (methods run: r²SCAN+rVV10) used 30 vCPU-minutes.", "A calculation may also rest on runs that weren't added for it."]}}